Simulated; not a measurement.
{"formula": "Sr2ZrPt7Ge3", "space_group": "I-4m2", "property": "electric field gradients and quadrupole couplings", "method": {"name": "r²SCAN", "program": "dft", "known_error": "These runs use's own PAW data, which differ from the ground state's."}, "notes": ["The gradients are for atoms at rest. Vzz is the tensor's principal value of largest size. A coupling is the size of eQVzz/h, for the isotope's tabulated quadrupole moment Q (Stone, IAEA, INDC(NDS)-0833, 2021). A site's number counts its element's sites in the structure's order.", "Spin–orbit coupling is left out, which can move the gradients at and beside Pt. In our tests it moved some heavy elements' by next to nothing, and Bi's in Bi₂Se₃ by over half."], "caution": "Some of these results are doubtful; see the notes after them.", "values": {"sites": {"Sr": {"Vzz_1e21_V_per_m2": -3.42, "asymmetry": 0.0, "isotope": "87Sr", "quadrupole_coupling_size_MHz": 25.2, "highest_NQR_line_MHz": 4.21}, "Zr": {"Vzz_1e21_V_per_m2": -0.77, "asymmetry": 0.0, "isotope": "91Zr", "quadrupole_coupling_size_MHz": 3.29, "highest_NQR_line_MHz": 0.988}, "Pt1": {"Vzz_1e21_V_per_m2": -9.69, "asymmetry": 0.0, "Vzz_axis": "along c"}, "Pt2": {"Vzz_1e21_V_per_m2": 31.0, "asymmetry": 0.37, "Vzz_axis": "at right angles to c"}, "Pt3": {"Vzz_1e21_V_per_m2": 4.77, "asymmetry": 0.33, "Vzz_axis": "at right angles to c"}, "Pt4": {"Vzz_1e21_V_per_m2": 6.55, "asymmetry": 0.29, "Vzz_axis": "at right angles to c"}, "Ge1": {"Vzz_1e21_V_per_m2": -2.54, "asymmetry": 0.0, "isotope": "73Ge", "quadrupole_coupling_size_MHz": 12.1, "highest_NQR_line_MHz": 2.01}, "Ge2": {"Vzz_1e21_V_per_m2": -4.0, "asymmetry": 0.07, "isotope": "73Ge", "quadrupole_coupling_size_MHz": 19.0, "highest_NQR_line_MHz": 3.16}}}, "structure": {"cell": {"a": 4.119, "c": 29.263}, "sites": [["Sr", "4e", 0, 0, 0.1651], ["Zr", "2a", 0, 0, 0], ["Pt", "2b", 0, 0, 0.5], ["Pt", "4e", 0, 0, 0.2967], ["Pt", "4f", 0, 0.5, 0.0672], ["Pt", "4f", 0, 0.5, 0.5675], ["Ge", "2c", 0, 0.5, 0.25], ["Ge", "4e", 0, 0, 0.3828]], "relaxed_in": "r²SCAN", "starting_structure": "a calculated one, made by putting other elements into a structure from the Materials Project or the Crystallography Open Database and relaxing it with the learned potential PET-OMat"}, "ground_state": {"method": "r²SCAN", "program": "dft", "energy_above_hull_meV_per_atom": 3, "magnetic_order": "none"}, "notes_on_the_results": {"notes": ["By Löwdin's projections in the DFT code, Pt1's d orbitals hold 9.00 electrons, and dxy + dx²−y² − (dxz + dyz)/2 − dz² is −0.04, with z along the axis of Vzz; Pt2's d orbitals hold 9.07 electrons, and dxy + dx²−y² − (dxz + dyz)/2 − dz² is −0.21, with z along the axis of Vzz; Pt4's d orbitals hold 8.96 electrons, and dxy + dx²−y² − (dxz + dyz)/2 − dz² is −0.06, with z along the axis of Vzz. These counts move charge from anions to cations, so they compare only between sites with like neighbours, and to about 0.03 electron. A positive imbalance makes Vzz more positive, but uneven p orbitals, which aren't counted, often outweigh it.", "The gradient at Pt1, Pt2, Pt3 and Pt4 is what is left of large parts that cancel.", "At Sr, Zr, Ge1 and Ge2, a coarser mesh of k-points may change the gradient by up to a quarter, or by 0.04 × 10²¹ V/m² where it is small.", "We haven't compared a gradient at Pt1, Pt2, Pt3 and Pt4 with measurement, so the known error doesn't cover it."]}, "run_times": {"this_property": ["r²SCAN single point with electric field gradients (13 atoms, 1,024 k-points): 1.9 min on 4 vCPUs (Intel Xeon).", "r²SCAN single point with electric field gradients on a coarser k-mesh as a check (13 atoms, 400 k-points): 85 s on 4 vCPUs (Intel Xeon).", "r²SCAN single point (13 atoms, 400 k-points): 63 s on 4 vCPUs (AMD EPYC).", "Together these used 18 vCPU-minutes."]}}